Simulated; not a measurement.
{"formula": "Ti2CSe", "space_group": "P6_3/mmc", "property": "Bader charges", "method": {"name": "r²SCAN, with Bader's analysis of the density", "program": "our DFT code", "known_error": "In our tests on over 100 crystals, our DFT code's and VASP's mean charges of an element differed by 0.01 e in the median, and by about 0.3 e at most, in perchlorates, where our DFT code's match a calculation with all the electrons."}, "notes": ["A Bader charge is not an oxidation state: in a salt it's usually smaller, and in an alloy it also counts how the atoms share the space.", "Our own script averages the atoms' charges, and gives any maximum of the density on a bond between two like atoms of a non-metal or metalloid to those atoms.", "Electrons between the atoms, as in an electride, count as an atom's unless the density has a maximum there."], "structure": {"cell": {"a": 3.264, "c": 11.636}, "sites": [["Ti", "4f", "1/3", "2/3", 0.5933], ["C", "2a", 0, 0, 0], ["Se", "2c", "1/3", "2/3", 0.25]], "relaxed_in": "r²SCAN", "starting_structure": "a calculated one, made by putting other elements into a structure from the Materials Project or the Crystallography Open Database and relaxing it with the learned potential PET-OMat"}, "values": {"mean_charges_e": {"Ti": 1.61, "C": -2.06, "Se": -1.17}, "mean_basin_volumes_Å3": {"Ti": 9.0, "C": 14.0, "Se": 21.6}}, "ground_state": {"method": "r²SCAN", "program": "our DFT code", "energy_above_hull_meV_per_atom": 0, "magnetic_order": "none"}, "run_times": {"this_property": ["Our DFT code, r²SCAN single point with Bader charges (8 atoms, 1,125 k-points): 17 s on 4 vCPUs (AMD EPYC)."]}}